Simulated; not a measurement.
{"step": "CH3CCH2* → CH3CCH* + H*", "face": "Al₃Ti(110)", "about": "Part of a network of reactions for the thermal atomic layer deposition of Al3Ti on itself. The slab was cut from the crystal at rev-vdW-DF2's lattice (a = 3.833, c = 8.610 Å), and is 8.1 Å thick, with its lowest 57% of atoms held and Al outermost. In rev-vdW-DF2 it had the lowest surface energy of 23 endings of 9 low-index faces that aren't polar, each in its smallest cell, at chemical potentials midway between those of the film's equilibria with its two neighbouring solids. In rev-vdW-DF2's tests of this slab with Cl, CO and an adatom, a finer k-mesh than the energies' moved an energy of adsorption by up to 0.03 eV (1.9%), a wider cell (where the site was the same) by 0.007 eV (0.5%), and more held layers by 0.07 eV (4.5%), where the percentages are of those energies' mean size.", "method": "Plane-wave PAW DFT in our DFT code. rev-vdW-DF2 made the structures and vibrations, from starts that learned potentials proposed, and r²SCAN+rVV10, optB88-vdW and RPBE are single points on those structures. optB88-vdW is close kin to rev-vdW-DF2, so their agreement shows little, and RPBE has no dispersion, so it binds large fragments too weakly. A star marks what is adsorbed. Each fragment is alone in its cell on a clean face, where a film that grows is crowded and rough. Energies are electronic, with no zero-point energy unless they say so. The slab is Al66Ti18, with its lowest 48 atoms held, in a cell of 1.40 nm² by 25 Å, with a dipole correction. Its k-mesh is 2×2 shifted for structures and 3×3 shifted for energies, which are extrapolated from a Gaussian smearing of 0.2 eV. Each energy had a search for lower electronic states. rev-vdW-DF2's also tested for a magnet, and the other methods have spin only where it found one. Wavenumbers are with the slab held still, so by the reduced mass the stretch of a bond to one of its atoms is too low, by up to about half where that atom is much the lighter. Reactants and products are each at their lowest found, and apart, from runs that aren't among those timed here. Atoms count as bonded within 1.22 times the sum of their covalent radii plus 0.1 Å, and hollows of different stacking aren't told apart.", "search": "The learned potential PET-MAD began 18 scans and 40 guesses with the bonds half made, and refined the lowest, which it also tried at 24 other places. Another learned potential climbed from 32 copies of the lowest tops. DFT tried 3 of the lowest paths, and a lower one may exist. Moves between sites and conformers are taken to be faster than the step. One calculator jumped between all these structures, which is the likely cause of any warning on its trajectory's energy.", "known_errors": ["Against 15 barriers of small molecules on Ru, Rh, Ir and NiAl, derived from measurements (three are those of functionals that match molecular beams, one of them RPBE), the mean absolute error was 0.41 eV (46% of the mean size) in rev-vdW-DF2, 0.50 (55%) in r²SCAN+rVV10, 0.35 (39%) in optB88-vdW and 0.16 (18%) in RPBE. On average rev-vdW-DF2 put the 7 from the gas 0.56 eV (77%) too low, the 5 splittings on the surface 0.29 eV (31%) too low and the 3 recombinations 0.28 eV (22%) too high. In rev-vdW-DF2, 29 differences between them of over 0.2 eV (0.87 on average) were 58% off, and 86% had the right sign. So rev-vdW-DF2 missed our pass mark (0.2 eV and 25%, with differences under 50% off and 85% right in sign). RPBE met it. Trends between faces are barely tested. No measured case had a halogen, a precursor or a large ligand, or was on Mo or a silicide.", "A random 162 steps were searched again on PET-MAD alone, about three times as hard and from another seed. In rev-vdW-DF2 its top was over 0.1 eV lower (about 14% of a typical barrier) in 24, and that much higher in 11. Only 10 of the lower ones were converged saddles that lead to the products, and those were at most 0.5 eV lower.", "As a test of the program alone, VASP made r²SCAN+rVV10 single points on the same structures for 1099 steps of smaller fragments without spin. Its barriers differed from our DFT code's by a mean 0.004 eV (0.6% of their mean size), and by at most 0.03."], "outcome": "The top is a saddle that was converged on DFT's forces, with a negative curvature along its mode. DFT relaxations from its two sides gave the structures before and after it. Those could stop at 0.05 eV/Å, so either may be a shelf and no true minimum.", "top_above_the_reactants_eV": {"rev-vdW-DF2": 0.46, "r²SCAN+rVV10": 0.52, "optB88-vdW": 0.51, "RPBE": 0.67, "range": "0.21 eV, 39% of their mean size (0.06 eV without RPBE)"}, "reaction_energy_eV": {"rev-vdW-DF2": -0.24, "r²SCAN+rVV10": -0.21, "optB88-vdW": -0.17, "RPBE": 0.23, "range": "0.47 eV, 221% of their mean size (0.07 eV without RPBE)", "signs": "differ, but only by RPBE's"}, "rates": {"about": "By transition-state theory, at kT/h over the highest in free energy of the top and the two sides, with no tunnelling, diffusion or count of equivalent paths. Where two fragments meet, a constant is per site, and is to be multiplied by both coverages. The adsorbate's atoms vibrate harmonically on a rigid slab, with imaginary modes and those under 50 cm⁻¹ raised to that, which understates the entropy of what is loosely bound.", "°C": [200, 300, 400], "forward": {"rev-vdW-DF2_zero_point_change_to_the_top_eV": -0.17, "rev-vdW-DF2_prefactor_over_the_top_at_300_°C_per_s": "2.6e+12", "log10_rate_constant_per_s": {"rev-vdW-DF2": [9.2, 9.8, 10.2], "r²SCAN+rVV10": [8.6, 9.3, 9.8], "optB88-vdW": [8.7, 9.4, 9.9], "RPBE": [7.0, 8.0, 8.7], "range": [2.2, 1.8, 1.5], "range_without_RPBE": [0.6, 0.5, 0.4]}}, "backward": {"rev-vdW-DF2_zero_point_change_to_the_top_eV": -0.03, "rev-vdW-DF2_prefactor_over_the_top_at_300_°C_per_s": "2.0e+13", "log10_rate_constant_per_s": {"rev-vdW-DF2": [6.1, 7.4, 8.3], "r²SCAN+rVV10": [5.8, 7.1, 8.1], "optB88-vdW": [6.3, 7.5, 8.4], "RPBE": [8.9, 9.7, 10.3], "range": [3.1, 2.6, 2.2], "range_without_RPBE": [0.5, 0.4, 0.3]}}}, "in_rev-vdW-DF2": {"apart": {"CH3CCH2*": "C to 1 Al; C to 2 Al", "CH3CCH*": "C to 2 Al and 1 Ti (×2)", "H*": "H to 2 Al and 1 Ti"}, "along_the_path": {"before": {"eV_against_the_top_on_the_structures_mesh": -0.48, "parting_C1–H3_Å": 1.1, "bonded": "C to 1 Al; C to 2 Al"}, "top": {"eV_against_the_top_on_the_structures_mesh": 0.0, "parting_C1–H3_Å": 1.64, "bonded": "C to 1 Al and 1 Ti; H to 1 Al and 1 Ti; C to 2 Al"}, "after": {"eV_against_the_top_on_the_structures_mesh": -0.22, "parting_C1–H3_Å": 2.41, "bonded": "C to 1 Al and 1 Ti; H to 2 Al and 1 Ti; C to 2 Al"}}, "at_the_top": {"bonds_to_the_slab_Å": {"C1–Al(s)": [2.12], "C1–Ti(s)": [2.27], "H3–Ti(s)": [1.84], "H3–Al(s)": [1.94], "C4–Al(s)": [1.99, 2.16]}, "own_bonds_Å": {"C1–H2": 1.11, "C1–C4": 1.41, "C4–C5": 1.51, "C5–H6": 1.1, "C5–H7": 1.1, "C5–H8": 1.1}, "bader_charge_e": -2.09, "bader_charges_e": {"C1": -0.67, "H2": 0.0, "H3": -0.49, "C4": -0.97, "C5": 0.03, "H6": -0.0, "H7": 0.01, "H8": 0.0}, "work_function_eV": {"clean": 4.3, "with_it": 4.09}, "d_band_centre_of_the_bonded_atoms_when_clean_eV": 1.23, "largest_move_of_a_slab_atom_Å": 0.39, "wavenumbers_cm-1": "701i 106 138 149 247 256 338 396 550 607 878 919 995 1029 1163 1298 1348 1380 1420 1432 2881 2906 2961 2986", "structure_Å": "C1 0.00 0.00 1.00; H2 0.55 -0.65 1.70; H3 -1.11 -1.08 0.46; C4 -0.50 1.21 1.50; C5 -0.40 1.61 2.95; H6 0.47 1.14 3.45; H7 -1.31 1.31 3.50; H8 -0.30 2.71 3.07; Ti(s) -0.28 -0.70 -1.14; Al(s) 1.05 1.58 0.03; Al(s) -1.64 -2.88 -0.02; Al(s) -1.83 1.80 0.15"}}, "run_times": ["a search for a fragment's poses with the learned potential PET-MAD (92 atoms): 617 s on 16 vCPUs (AMD EPYC).", "a search for a step's saddles with the learned potential PET-MAD (92 atoms): 1,559 s on 16 vCPUs (Intel Xeon).", "rev-vdW-DF2 search for a saddle and its ends in our DFT code, with the learned potential PET-MAD choosing the steps, 2 runs (92 atoms): 446 to 656 s each on 16 vCPUs (AMD EPYC, Intel Xeon).", "rev-vdW-DF2 relaxation of a slab in our DFT code (84 atoms): 22 s on 16 vCPUs (AMD EPYC).", "rev-vdW-DF2 single point on a slab in our DFT code, with a search for lower electronic states, 3 runs (84 to 92 atoms): 16 to 228 s each on 16 vCPUs (AMD EPYC).", "r²SCAN+rVV10 single point on a slab in our DFT code, with a search for lower electronic states, 2 runs (84 to 92 atoms): 87 to 423 s each on 16 vCPUs (AMD EPYC, Intel Xeon).", "optB88-vdW single point on a slab in our DFT code, with a search for lower electronic states, 2 runs (84 to 92 atoms): 23 to 61 s each on 16 vCPUs (AMD EPYC, Intel Xeon).", "RPBE single point on a slab in our DFT code, with a search for lower electronic states, 2 runs (84 to 92 atoms): 21 to 24 s each on 16 vCPUs (AMD EPYC).", "searches for saddles and their ends with a learned potential, and not DFT (92 atoms): 6 s on one shared H100.", "rev-vdW-DF2 force constants of an adsorbate by finite differences in our DFT code, 2 runs (92 atoms): 638 to 684 s each on 16 vCPUs (Intel Xeon)."]}